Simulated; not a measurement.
{"series": "Capture at the levels of Be_Si–Sc_Si in 4H-SiC", "what_changes": "the charge", "about": "These values are gathered from the members' own records, and the series may have further members that aren't given here. A pair of members is compared in the methods that have both. The methods disagree on it if two put it in opposite orders, each by more than any stated margin, and it's otherwise too close to tell if one is within that margin. Signs are counted likewise. A percentage is null where the mean size is within the margin. Agreement between methods doesn't show that they're right.", "quantities": [{"quantity": "the level above the valence band, in eV", "methods_and_checks": ["DFT, in supercells of 120 to 224 sites, with the screened hybrid HSE06, r²SCAN with 1/ε∞ of exact exchange (DD-r²SCAN), the middle-range hybrid HISS and plain r²SCAN. Each has its own band edges and its own curves, along the line between the two charges' minima. A small v is a vacancy. HSE06's levels passed their lab check, missing 55 measured ones, mostly in Si, Ge and GaN, by 0.13 eV on average (10% of the gap), while HISS's and r²SCAN's failed it. HSE06's differences within a host missed by 0.14 eV, nearly their own mean size, its only three in oxides were about 0.4 eV too shallow, and no gate oxide or silicon nitride was checked."], "members": [{"member": "(+1/0)", "note": "It lies on the quasi-cubic site of Si and the quasi-cubic site of Si. Its own record has further notes. The search for starts, in HSE06 or r²SCAN, met a state well under its own lowest Be_Si–Sc_Si(+1), at this charge or another, in which the host had rearranged further or another defect had formed. That state wasn't taken as a start.", "HSE06": 0.4, "DD-r²SCAN": 0.48, "HISS": 0.64, "r²SCAN": 0.02}, {"member": "(0/-1)", "note": "It lies on the quasi-cubic site of Si and the quasi-cubic site of Si. Its own record has further notes.", "HSE06": 0.46, "DD-r²SCAN": 0.57, "HISS": 0.74}, {"member": "(-2/-3)", "note": "It lies on the hexagonal site of Si and the quasi-cubic site of Si. Its own record has further notes.", "HSE06": 2.04, "DD-r²SCAN": 2.21, "HISS": 2.35, "r²SCAN": 1.72}], "agreement": {"margin": 0.03, "all methods": {"on_each_member's_sign": {"agree": 2, "disagree": 0}, "on_each_pair's_order": {"agree": 3, "disagree": 0}}, "DD-r²SCAN against HSE06": {"on_each_member's_sign": {"agree": 3, "disagree": 0}, "on_each_pair's_order": {"agree": 3, "disagree": 0}, "mean_difference": 0.12, "mean_absolute_difference_as_percent_of_the_mean_size": 12.4, "mean_absolute_difference_in_changes_between_members_as_percent_of_their_mean_size": 5.5}, "HISS against HSE06": {"on_each_member's_sign": {"agree": 3, "disagree": 0}, "on_each_pair's_order": {"agree": 3, "disagree": 0}, "mean_difference": 0.277, "mean_absolute_difference_as_percent_of_the_mean_size": 28.6, "mean_absolute_difference_in_changes_between_members_as_percent_of_their_mean_size": 4.3}, "r²SCAN against HSE06": {"on_each_member's_sign": {"disagree": 0}, "on_each_pair's_order": {"disagree": 0}, "mean_difference": -0.35, "mean_absolute_difference_as_percent_of_the_mean_size": 28.7, "mean_absolute_difference_in_changes_between_members_as_percent_of_their_mean_size": 3.7}}}, {"quantity": "the mean of the two charges' relaxation energies, in eV", "methods_and_checks": ["DFT, in supercells of 120 to 224 sites, with the screened hybrid HSE06, r²SCAN with 1/ε∞ of exact exchange (DD-r²SCAN), the middle-range hybrid HISS and plain r²SCAN. Each has its own band edges and its own curves, along the line between the two charges' minima. A small v is a vacancy. These missed their lab check: 20 in HSE06, mostly in GaN, were too large by 0.17 eV on average (53% of their mean), as an offset and not a factor, though changes within a host were good to 28%."], "members": [{"member": "(+1/0)", "note": "It lies on the quasi-cubic site of Si and the quasi-cubic site of Si. Its own record has further notes.", "HSE06": 0.55, "DD-r²SCAN": 0.56, "HISS": 0.66, "r²SCAN": 0.42}, {"member": "(0/-1)", "note": "It lies on the quasi-cubic site of Si and the quasi-cubic site of Si. Its own record has further notes.", "HSE06": 0.62, "DD-r²SCAN": 0.64, "HISS": 0.81}, {"member": "(-2/-3)", "note": "It lies on the hexagonal site of Si and the quasi-cubic site of Si. Its own record has further notes.", "HSE06": 0.42, "DD-r²SCAN": 0.44, "HISS": 0.5, "r²SCAN": 0.37}], "agreement": {"margin": 0.03, "all methods": {"on_each_member's_sign": {"agree": 3, "disagree": 0}, "on_each_pair's_order": {"agree": 3, "disagree": 0}}, "DD-r²SCAN against HSE06": {"on_each_member's_sign": {"agree": 3, "disagree": 0}, "on_each_pair's_order": {"agree": 3, "disagree": 0}, "mean_difference": 0.0167, "mean_absolute_difference_as_percent_of_the_mean_size": 3.1, "mean_absolute_difference_in_changes_between_members_as_percent_of_their_mean_size": 5.0}, "HISS against HSE06": {"on_each_member's_sign": {"agree": 3, "disagree": 0}, "on_each_pair's_order": {"agree": 3, "disagree": 0}, "mean_difference": 0.127, "mean_absolute_difference_as_percent_of_the_mean_size": 23.9, "mean_absolute_difference_in_changes_between_members_as_percent_of_their_mean_size": 55.0}, "r²SCAN against HSE06": {"on_each_member's_sign": {"agree": 2, "disagree": 0}, "on_each_pair's_order": {"disagree": 0}, "mean_difference": -0.09, "mean_absolute_difference_as_percent_of_the_mean_size": 18.6, "mean_absolute_difference_in_changes_between_members_as_percent_of_their_mean_size": 61.5}}}, {"quantity": "the classical barrier to capturing a hole, in eV, where the level is in the gap and the curves give one under 2.5", "methods_and_checks": ["DFT, in supercells of 120 to 224 sites, with the screened hybrid HSE06, r²SCAN with 1/ε∞ of exact exchange (DD-r²SCAN), the middle-range hybrid HISS and plain r²SCAN. Each has its own band edges and its own curves, along the line between the two charges' minima. A small v is a vacancy. These missed their lab check: half of 16 in HSE06 were 0.12 to 2.3 eV where the measured activation energy is under 0.09, so a high one doesn't show that the real capture is slow."], "members": [{"member": "(+1/0)", "note": "It lies on the quasi-cubic site of Si and the quasi-cubic site of Si. Its own record has further notes.", "HSE06": 0.01, "DD-r²SCAN": 0.0, "HISS": 0.0}, {"member": "(0/-1)", "note": "It lies on the quasi-cubic site of Si and the quasi-cubic site of Si. Its own record has further notes. HSE06's, DD-r²SCAN's and HISS's rest on an extended curve.", "HSE06": 0.06, "DD-r²SCAN": 0.09, "HISS": 0.05}, {"member": "(-2/-3)", "note": "It lies on the hexagonal site of Si and the quasi-cubic site of Si. Its own record has further notes. HSE06's is not found, as too few points count."}]}]}